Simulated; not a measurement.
{"material": "GaN with Nd on 16.7% of the cation sites, stress-free", "wanted": "its permittivity, stiffness and piezoelectric constants", "series": ["GaN with 8 X on cation sites, in a cell of 48 formula units, stress-free: the element X changes", "GaN with n Nd on cation sites, in a cell of 48 formula units, stress-free: the number n changes"], "method": "Plane-wave PAW DFT in our DFT code, at 0 K, in a neutral periodic cell of 48 formula units, Ga40Nd8N48, with a smooth cutoff centred at 570 eV (510 in HSE06). Structures were searched with the learned potential PET-MAD, and relaxed on the forces of r²SCAN+rVV10. The cations are in one fixed quasi-random arrangement. The cell's a and c are relaxed, and it keeps its hexagonal shape. The 4f shell of Nd is held in the core. Values in r²SCAN, PBEsol, LDA and HSE06 are each relaxed again in that functional, on its own lattice. Gaps are between the last filled and the first empty level on four k-points that include Γ, after a search for lower electronic states. Optical permittivities and Born charges are by perturbation theory, on k-points that our DFT code refines. The ions' harmonic response, the stiffness and the Berry phases are by finite differences on a shifted 2×2×2 k-mesh, and in HSE06 on those four points.", "definitions": "Permittivities are relative and at fixed strain, stiffnesses are at fixed field, and piezoelectric constants are the proper ones. All are those of one domain, with no part from moving walls, hopping defects or a change of phase. Axis 3 is c, from a cation to the anion that it bonds along c, and the tensors are averaged about it. d33f = e33/C33 and e31f = e31 − e33·C13/C33 are a clamped film's, kt² = e33²/(e33² + ε₀·ε33·C33), and the sound speed is the longitudinal one at open circuit. The effective polar frequency is that at which one vibration with all the Born charges' strength would give the ions' part of the permittivity. The shifts are means along axis 3, for a field or a strain along it, and linearity is tested only there. Coordinations are Hoppe's effective ones.", "known_errors": ["Mean errors of r²SCAN+rVV10 against measurements at room temperature, with marks that were set beforehand: undoped wurtzites' stiffness, 5% on 15 values (mark 10%); undoped wurtzites' piezoelectric constants, 17% on 6 values (mark 20%); undoped wurtzites' static permittivity, 8% on 5 values (mark 15%); d33 in wurtzite alloys other than AlScN, 57% on 4 values (mark 30%), which misses; their gain in d33, 37% on 6 changes with doping (mark 50%); wurtzites' optical permittivity, 12% on 11 values (mark 10%) and 37% on 5 changes with doping (mark 50%), which misses.", "For GaN alone, the sizes were off by these amounts: static permittivity +0 to +1% (2 values); stiffness −2 to +5% (5 values); optical permittivity +1% (1 value).", "Most alloys' measured values are films' or resonators', and laboratories differ by up to about half, so that error may not all be the method's. Strained films, GaN's piezoelectric constants and hosts other than AlN, GaN and ZnO weren't checked against measurements.", "Against denser k-meshes, in three alloys, the semilocal permittivities, stiffnesses and e33 moved by 0.2% at most, and the shears' e by under 2%.", "In 8 polar cells VASP, along our DFT code's patterns of shifts, differed on average by 12.6% in the ions' part of ε33, 1.2% in e33 and 0.3% in C33.", "In 12 nitride alloys, the standard deviation between two or three quasi-random arrangements was 0 to 8% in e33, 1 to 12% in d33f and 0 to 5% in ε33."], "phases": {"wurtzite": {"static_permittivity_33": {"r²SCAN+rVV10": 13.3, "r²SCAN": 13.43, "PBEsol": 14.1, "LDA": 13.57, "HSE06": 12.94}, "static_permittivity_11": {"r²SCAN+rVV10": 11.61, "r²SCAN": 11.67, "PBEsol": 12.18, "LDA": 11.81, "HSE06": 11.09}, "optical_permittivity_33": {"r²SCAN+rVV10": 6.16, "r²SCAN": 6.14, "PBEsol": 6.74, "LDA": 6.56, "HSE06": 5.72}, "optical_permittivity_11": {"r²SCAN+rVV10": 6.09, "r²SCAN": 6.07, "PBEsol": 6.65, "LDA": 6.49, "HSE06": 5.64}, "e33_C_per_m2": {"r²SCAN+rVV10": 1.02, "r²SCAN": 0.96, "PBEsol": 1.07, "LDA": 1.13, "HSE06": 1.04}, "e31_C_per_m2": {"r²SCAN+rVV10": -0.54, "r²SCAN": -0.5, "PBEsol": -0.55, "LDA": -0.59, "HSE06": -0.53}, "e15_C_per_m2": {"r²SCAN+rVV10": -0.4, "r²SCAN": -0.37, "PBEsol": -0.38, "LDA": -0.42, "HSE06": -0.37}, "d33_pm_per_V": {"r²SCAN+rVV10": 5.6, "r²SCAN": 5.2, "PBEsol": 6.4, "LDA": 6.3, "HSE06": 5.6}, "d31_pm_per_V": {"r²SCAN+rVV10": -2.8, "r²SCAN": -2.6, "PBEsol": -3.2, "LDA": -3.2, "HSE06": -2.8}, "d15_pm_per_V": {"r²SCAN+rVV10": -5.8, "r²SCAN": -5.2, "PBEsol": -5.8, "LDA": -6.1, "HSE06": -5.0}, "d33f_pm_per_V": {"r²SCAN+rVV10": 3.49, "r²SCAN": 3.32, "PBEsol": 3.94, "LDA": 3.87, "HSE06": 3.59}, "e31f_C_per_m2": {"r²SCAN+rVV10": -0.91, "r²SCAN": -0.85, "PBEsol": -0.96, "LDA": -1.02, "HSE06": -0.91}, "thickness_coupling_kt2_percent": {"r²SCAN+rVV10": 2.9, "r²SCAN": 2.6, "PBEsol": 3.3, "LDA": 3.5, "HSE06": 3.1}, "C33_GPa": {"r²SCAN+rVV10": 292, "r²SCAN": 288, "PBEsol": 272, "LDA": 291, "HSE06": 289}, "C11_GPa": {"r²SCAN+rVV10": 273, "r²SCAN": 271, "PBEsol": 259, "LDA": 275, "HSE06": 276}, "C12_GPa": {"r²SCAN+rVV10": 129, "r²SCAN": 124, "PBEsol": 121, "LDA": 131, "HSE06": 125}, "C13_GPa": {"r²SCAN+rVV10": 107, "r²SCAN": 104, "PBEsol": 104, "LDA": 112, "HSE06": 106}, "C44_GPa": {"r²SCAN+rVV10": 69, "r²SCAN": 70, "PBEsol": 66, "LDA": 68, "HSE06": 73}, "sound_speed_along_c_km_per_s": {"r²SCAN+rVV10": 6.86, "r²SCAN": 6.84, "PBEsol": 6.64, "LDA": 6.79, "HSE06": 6.86}, "gap_eV": {"r²SCAN+rVV10": 1.95, "r²SCAN": 1.96, "PBEsol": 1.52, "LDA": 1.69, "HSE06": 2.8}, "lattice_constants_A": {"r²SCAN+rVV10": [3.303, 5.302], "r²SCAN": [3.311, 5.315], "PBEsol": [3.306, 5.301], "LDA": [3.275, 5.256], "HSE06": [3.313, 5.305]}, "what_explains_them_in_r²SCAN+rVV10": {"c_over_a": 1.605, "mean_u": 0.3806, "least_and_most_buckling_of_a_column_A": [0.22, 0.76], "volume_per_cation_site_A3": 25.04, "density_g_per_cm3": 6.376, "by_element": {"Ga": {"coordination": 4.0, "bond_A": 1.963, "bader_charge_e": 1.63, "born_charge_11_33_e": [2.7, 2.79], "shift_against_N_pm_per_MV_per_cm": 0.28, "shift_against_N_pm_per_percent_of_strain": 0.7}, "Nd": {"coordination": 4.0, "bond_A": 2.301, "bader_charge_e": 1.89, "born_charge_11_33_e": [3.48, 3.72], "shift_against_N_pm_per_MV_per_cm": 0.52, "shift_against_N_pm_per_percent_of_strain": 2.45}, "N": {"coordination": 3.6, "bond_A": 1.979, "bader_charge_e": -1.67, "born_charge_11_33_e": [-2.83, -2.95]}}, "largest_shear_stress_that_the_held_shape_leaves_GPa": 0.6, "effective_polar_frequency_11_33_per_cm": [489, 448], "ions'_part_of_the_permittivity_33": {"linear": 7.14, "between fields of ±1 MV/cm": 7.15}, "with_the_ions_clamped": {"e33_C_per_m2": -0.94, "C33_GPa": 381}, "ions'_part_of_e33_C_per_m2": {"linear": 1.96, "between strains of ±0.5%": 1.96}}}}, "changes": {"from": "GaN, stress-free", "the wurtzite phase's static permittivity along c": {"r²SCAN+rVV10": 2.76, "r²SCAN": 2.8, "PBEsol": 2.91, "LDA": 2.87, "HSE06": 2.66, "methods_agree_on_the_sign": "yes"}, "the wurtzite phase's e33, in C/m²": {"r²SCAN+rVV10": 0.23, "r²SCAN": 0.23, "PBEsol": 0.32, "LDA": 0.32, "HSE06": 0.27, "methods_agree_on_the_sign": "yes"}, "the wurtzite phase's d33 with its plane clamped, in pm/V": {"r²SCAN+rVV10": 1.53, "r²SCAN": 1.5, "PBEsol": 1.98, "LDA": 1.89, "HSE06": 1.67, "methods_agree_on_the_sign": "yes"}, "the wurtzite phase's thickness coupling kt², in %": {"r²SCAN+rVV10": 1.3, "r²SCAN": 1.2, "PBEsol": 1.8, "LDA": 1.8, "HSE06": 1.5, "methods_agree_on_the_sign": "yes"}, "the wurtzite phase's C33, in GPa": {"r²SCAN+rVV10": -112, "r²SCAN": -111, "PBEsol": -110, "LDA": -118, "HSE06": -112, "methods_agree_on_the_sign": "yes"}}, "r²SCAN+rVV10_structure_of_the_wurtzite_phase": {"cell_A": [[9.908, 0.0, 0.0], [0.0, 11.441, 0.0], [0.0, 0.0, 10.604]], "fractional_positions": {"Ga": "0.0022 0.0006 0.9988; 0.1606 0.2468 0.9964; 0.9958 0.1612 0.2457; 0.1618 0.4071 0.2436; 0.9919 0.9997 0.4993; 0.1515 0.2509 0.4959; 0.9957 0.1662 0.7481; 0.1624 0.4075 0.7537; 0.0098 0.5052 0.9949; 0.1573 0.7559 0.0030; 0.0040 0.6766 0.2487; 0.1563 0.9268 0.2464; 0.9934 0.5004 0.5083; 0.1520 0.7588 0.5021; 0.9953 0.6683 0.7495; 0.1539 0.9217 0.7551; 0.3267 0.9993 0.0008; 0.4973 0.2526 0.0066; 0.3271 0.1761 0.2430; 0.5098 0.3990 0.2481; 0.5075 0.2437 0.4909; 0.3267 0.1569 0.7525; 0.3285 0.4896 0.0160; 0.4961 0.7524 0.9979; 0.5030 0.9283 0.2534; 0.5108 0.7547 0.5131; 0.4997 0.9200 0.7511; 0.8322 0.2534 0.9903; 0.6711 0.1590 0.2555; 0.6764 0.9957 0.5008; 0.8331 0.2493 0.5070; 0.6683 0.1610 0.7396; 0.8428 0.4204 0.7534; 0.6651 0.5008 0.0006; 0.8457 0.7506 0.9954; 0.8419 0.9199 0.2550; 0.6775 0.5006 0.5142; 0.8355 0.7486 0.5087; 0.6780 0.6739 0.7548; 0.8423 0.9143 0.7460", "Nd": "0.3324 0.0084 0.4928; 0.5132 0.3938 0.7539; 0.3249 0.6725 0.2404; 0.3282 0.4860 0.4799; 0.3258 0.6720 0.7522; 0.6691 0.0052 0.9948; 0.8495 0.4108 0.2506; 0.6697 0.6770 0.2512", "N": "0.9968 0.0047 0.1844; 0.1552 0.2458 0.1812; 0.9922 0.1626 0.4356; 0.1234 0.4036 0.4238; 0.9968 0.0061 0.6853; 0.1616 0.2438 0.6865; 0.9964 0.1651 0.9337; 0.1663 0.4109 0.9403; 0.0330 0.5211 0.1755; 0.1446 0.7732 0.1819; 0.9959 0.6632 0.4380; 0.1401 0.9134 0.4283; 0.0064 0.5012 0.6946; 0.1356 0.7672 0.6838; 0.0048 0.6658 0.9332; 0.1639 0.9192 0.9416; 0.3297 0.0078 0.1963; 0.5054 0.2357 0.1894; 0.3272 0.2041 0.4234; 0.5366 0.4035 0.4372; 0.3242 0.9924 0.7081; 0.4936 0.2067 0.6683; 0.3317 0.1677 0.9411; 0.4943 0.4183 0.9654; 0.3367 0.4676 0.2048; 0.4979 0.7816 0.1739; 0.3318 0.6906 0.4707; 0.5245 0.9087 0.4363; 0.3206 0.4813 0.6929; 0.5245 0.7621 0.6943; 0.3262 0.6597 0.9800; 0.4762 0.9087 0.9318; 0.6732 0.9978 0.2104; 0.8297 0.2245 0.1733; 0.6743 0.1609 0.4413; 0.8336 0.4150 0.4670; 0.6739 0.9962 0.6945; 0.8320 0.2521 0.6920; 0.6601 0.1981 0.9195; 0.8395 0.4218 0.9445; 0.6541 0.4901 0.1801; 0.8565 0.7652 0.1780; 0.6700 0.6636 0.4667; 0.8355 0.9109 0.4426; 0.6897 0.5129 0.6982; 0.8379 0.7522 0.6921; 0.6693 0.6702 0.9458; 0.8575 0.9073 0.9279"}}, "run_times": ["one phase's search with PET-MAD, and its r²SCAN+rVV10 relaxations in our DFT code, 2 runs (96 atoms): 184 to 264 s each on 8 vCPUs (AMD EPYC).", "r²SCAN+rVV10 relaxations and responses to fields and strains, for 1 phase, in our DFT code (96 atoms): 6,469 s on 16 vCPUs (Intel Xeon).", "the phases relaxed again in r²SCAN, in our DFT code, with steps from PET-MAD (96 atoms): 116 s on 8 vCPUs (AMD EPYC).", "r²SCAN relaxations and responses to fields and strains, for 1 phase, in our DFT code (96 atoms): 10,345 s on 16 vCPUs (Intel Xeon).", "the phases relaxed again in PBEsol, in our DFT code, with steps from PET-MAD (96 atoms): 74 s on 8 vCPUs (Intel Xeon).", "PBEsol relaxations and responses to fields and strains, for 1 phase, in our DFT code (96 atoms): 3,589 s on 16 vCPUs (Intel Xeon).", "the phases relaxed again in LDA, in our DFT code, with steps from PET-MAD (96 atoms): 61 s on 8 vCPUs (AMD EPYC).", "LDA relaxations and responses to fields and strains, for 1 phase, in our DFT code (96 atoms): 4,505 s on 16 vCPUs (AMD EPYC 9755).", "HSE06 relaxations and responses to fields and strains, for 1 phase, in our DFT code (96 atoms): 9,579 s on 16 vCPUs (AMD EPYC)."]}